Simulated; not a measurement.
{"property": "adsorption energy", "adsorbate": "SiMe3(OMe)", "adsorbate_name": "methoxytrimethylsilane", "adsorbate_formula": "C4H12OSi", "surface": "TiN(111), with a full layer of O in the places of the next N, and H on one O in three", "series": ["Adsorption of trimethylsilyl compounds, Me3SiX, on TiN(111), with a full layer of O in the places of the next N, and H on one O in three, changing the group X", "Adsorption of SiMe3(OMe) on the metals, nitrides and oxides that meet in selective deposition, changing the surface", "Adsorption of SiMe3(OMe) on TiN(111), changing how the surface is ended"], "definition": "The energy of the slab with one adsorbate, less those of the relaxed clean slab and the free adsorbate, so that a negative one means binding. It has no zero-point, thermal or spin–orbit term.", "method": "Plane-wave PAW DFT, with a dipole correction and Gaussian smearing of 0.2 eV, extrapolated to none. r²SCAN+rVV10 relaxed the slabs at a cutoff of 570 eV with a shifted 2×2 mesh, and their energies are single points with a shifted 3×3 mesh. rev-vdW-DF2 and vdW-DF2 each relaxed the lowest structure and its references again, with no search of its own (so a looser form may be lower in it) and with the slab scaled to its own lattice, at 510 eV (570 for vdW-DF2). The free adsorbate is in a box, at Γ with 0.01 eV of smearing, relaxed from a conformer that the learned potential OrbMol chose. The DFT code's cutoffs are the middle of a smooth edge, and its single points have its search for lower electronic states. The slab's runs have no spin.", "slab": "The slab was cut from the bulk crystal, with 7 atomic layers, of which 4 are Ti. The lowest 3 are held at the bulk's places. A held layer of O covers its back. Its cell has 48 Ti, 36 N, 24 O and 4 H, and one adsorbate on one side, which is 1.08 per nm².", "search": "The learned potential PET-MAD with D3 and another learned potential proposed poses from 240 starts and 48 further moves. DFT took a few steps in 10 trials, and went on to relax 5. The search was for the whole molecule, and didn't look for its reactions, whose products may lie much lower. Starts were put in contact, so a barrier may lie between the gas and a structure here.", "known_errors": "This sort of face wasn't checked against measurements. On others r²SCAN+rVV10 mostly bound small adsorbates too strongly, with mean errors of 23% for atoms, radicals and CO on bare metals, 31% for other molecules there and 41% on bare conducting compounds. Against the RPA on its own structures, on Cu, Ru, Mo and TiN, r²SCAN+rVV10 bound molecules more strongly by 0.42 eV on average (44%, in 38 cases), and atoms and radicals by 0.45 eV (12%, in 17). rev-vdW-DF2 did so by 21% and 13%. In 70 random cases, two searches that were at least as thorough as this one differed by over 0.05 eV in five (by up to 1.2 eV, or about 50%), and in a sixth only one of them found a minimum with the molecule whole. So a lower structure is missed in a few per cent or more. In 25 cases, 1.3 to 2 times the area moved the energy by 0.02 eV on average (1%), and 0.19 at most. On ten metallic faces two more held layers moved CO's and O's energies by 0.06 eV on average (2%), and by 0.13 at most.", "notes": ["The full, ordered layer is an idealised ending."], "adsorption_energy_eV": {"r²SCAN+rVV10": -0.9, "rev-vdW-DF2": -0.83, "vdW-DF2": -0.8}, "agreement": "The 3 functionals agree on the sign. They span 0.10 eV, or 11% of r²SCAN+rVV10's value.", "log10_of_the_desorption_rate_per_s": {"about": "Only an estimate, which takes the binding energy for the barrier. Its prefactor of 1e16 per second is assumed, and could be off by two or three powers of ten. Each 0.1 eV of error in the energy is about another, and r²SCAN+rVV10 mostly binds too strongly, so the true rate is probably higher, and may lie outside the range. A reaction may come first.", "150 °C": {"r²SCAN+rVV10": 5, "range_over_the_functionals": [5, 6]}, "300 °C": {"r²SCAN+rVV10": 8, "range_over_the_functionals": [8, 9]}}, "in_r²SCAN+rVV10": {"geometry": {"about": "A bond here is a distance within 0.4 Å of the sum of two covalent radii, or 0.3 Å with H.", "binding": "No atom of it is within bonding distance of the surface. It accepts 1 hydrogen bond.", "hydrogen_bonds_ang": [{"surface O–H···O": 1.65}], "height_of_its_lowest_O_over_the_outermost_O_ang": 2.62, "its_most_changed_bonds_free_and_adsorbed_ang": {"Si–O": [[1.653, 1.676]], "C–O": [[1.413, 1.431]]}, "largest_move_in_the_slab_but_for_H_ang": {"Ti": 0.02}, "shortest_distance_to_its_periodic_images_ang": 4.94}, "parts_of_the_energy_eV": {"straining_the_slab": 0.05, "straining_the_adsorbate": 0.05, "between_its_periodic_images_without_the_slab": -0.01, "joining_the_two_in_those_shapes": -0.99}, "rVV10's_term_within_the_whole_eV": -0.42, "bader_charges_e": {"net_on_the_adsorbate's_atoms": 0.04, "at_its_closest_bonds_before_and_after": {"surface H (which had bonds to 1 O)": [0.61, 0.66], "adsorbate O (which had bonds to 1 C and 1 Si)": [-1.42, -1.4]}}, "dipole_of_the_free_adsorbate_debye": 0.98, "work_function_clean_and_covered_eV": [3.53, 3.11], "other_relaxed_structures": [{"binding": "No atom of it is within bonding distance of the surface, and it has no ordinary hydrogen bond.", "energy_from_the_same_zero_eV": -0.58}], "structure": {"about": "In Å, from the slab's nearest atom, with z along the outward normal.", "cell_ang": [[10.347, 0.0, 0.0], [-5.174, 8.961, 0.0], [0.0, 0.0, 31.0]], "adsorbate": ["Si -0.09 -1.69 2.44", "C 1.67 -2.15 2.06", "H 1.89 -3.15 2.45", "H 2.38 -1.45 2.52", "H 1.84 -2.14 0.98", "C -0.32 -1.31 4.25", "H -1.37 -1.13 4.51", "H 0.02 -2.16 4.86", "H 0.26 -0.44 4.56", "C -1.27 -3.02 1.90", "H -1.40 -3.78 2.68", "H -0.87 -3.50 1.01", "H -2.26 -2.61 1.67", "C -1.57 0.47 1.78", "O -0.37 -0.28 1.58", "H -2.44 -0.10 1.45", "H -1.51 1.38 1.18", "H -1.68 0.74 2.84"], "nearest_atoms_of_the_slab": ["H 0.00 0.00 0.00", "H -2.55 -4.32 -0.01", "O 2.62 -1.35 -1.09", "O 0.04 -2.83 -1.08", "O -2.55 1.65 -1.08", "H 2.63 -4.32 -0.01", "O 0.04 0.14 -0.99", "O -2.55 -4.33 -0.97", "O -2.55 -1.34 -1.07", "O 2.62 -4.33 -0.97", "H -5.17 0.15 -0.01", "O 0.04 -5.82 -1.08", "O 0.03 3.14 -1.08", "Ti -1.65 -2.76 -2.10", "Ti 0.94 -1.40 -2.11", "Ti -1.75 0.15 -2.10", "Ti 3.53 -2.76 -2.10", "O -5.14 0.15 -0.97", "Ti 0.82 -4.32 -2.11", "Ti -1.65 3.07 -2.11"]}}, "as_the_other_functionals_relaxed_it": {"rev-vdW-DF2": {"lattice_longer_by_percent": 0.1, "distance_from_its_H_to_O_ang": 2.32}, "vdW-DF2": {"lattice_longer_by_percent": 2.5, "distance_from_its_H_to_Ti_ang": 3.36}}, "orbital_levels_from_the_vacuum_eV": {"about": "An empty level within 1.2 eV of the vacuum is left out.", "r²SCAN+rVV10": {"free_adsorbate": {"highest_filled": -6.44}}}, "runs_below": "They are those on the slab with its adsorbate, and any that ran out of memory. The references' had like inputs, and are left out with their warnings. The first steps were stopped after six on purpose, which the DFT code can call a failure.", "run_times": ["relaxations with a learned potential, and not DFT (130 atoms): 49 s on one shared H100.", "search for poses with the learned potential PET-MAD-S 1.6.0 and D3 (130 atoms): 1,243 s on 16 vCPUs (AMD EPYC).", "r²SCAN+rVV10 first steps from several poses in the DFT code, 3 runs (130 atoms): 632 to 1,296 s each on 8 vCPUs (AMD EPYC).", "r²SCAN+rVV10 relaxation, 5 runs (130 atoms): 119 to 698 s each on 8 vCPUs (AMD EPYC, Intel Xeon).", "run in the DFT code that needed more memory, 2 runs: 444 to 948 s each on 8 vCPUs (AMD EPYC).", "r²SCAN+rVV10 single point (130 atoms): 491 s on 16 vCPUs (AMD EPYC).", "r²SCAN+rVV10 single point, 3 runs (130 atoms): 560 to 817 s each on 8 vCPUs (AMD EPYC).", "rev-vdW-DF2 relaxation (130 atoms): 687 s on 8 vCPUs (AMD EPYC).", "rev-vdW-DF2 single point (130 atoms): 152 s on 8 vCPUs (AMD EPYC).", "vdW-DF2 relaxation (130 atoms): 328 s on 8 vCPUs (AMD EPYC).", "vdW-DF2 single point (130 atoms): 113 s on 16 vCPUs (AMD EPYC)."]}